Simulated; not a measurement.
{"formula": "Rb3Mn2SnF9", "space_group": "P-3m1", "property": "Bader charges", "method": {"name": "r²SCAN+U (U = 1.7 eV on Mn), with Bader's analysis of the density", "program": "our DFT code", "known_error": "In our tests on over 100 crystals, our DFT code's and VASP's mean charges of an element differed by 0.01 e in the median, and by about 0.3 e at most, in perchlorates, where our DFT code's match a calculation with all the electrons."}, "notes": ["A Bader charge is not an oxidation state: in a salt it's usually smaller, and in an alloy it also counts how the atoms share the space.", "Our own script averages the atoms' charges, and gives any maximum of the density on a bond between two like atoms of a non-metal or metalloid to those atoms.", "The values leave out spin–orbit coupling.", "The remaining notes are on the crystal's structure and ground state.", "In our tests on five chlorides and bromides, the gap in r²SCAN with a U was up to 1.5 eV too narrow. We have tested no fluoride, whose gap may be several eV too narrow.", "r²SCAN+U can choose the wrong magnetic order, or give one to a crystal that really has none."], "caution": "The crystal's structure or ground state is in some doubt; see the notes after the results.", "structure": {"cell": {"a": 6.176, "c": 7.66}, "sites": [["Rb", "1a", 0, 0, 0], ["Rb", "2d", "1/3", "2/3", 0.3249], ["Mn", "2d", "1/3", "2/3", 0.8473], ["Sn", "1b", 0, 0, 0.5], ["F", "3e", 0.5, 0, 0], ["F", "6i", 0.1749, 0.8251, 0.6844]], "relaxed_in": "r²SCAN+U (U = 1.7 eV on Mn)", "starting_structure": "a calculated one from the Alexandria database"}, "values": {"mean_charges_e": {"Rb": 0.9, "Mn": 1.64, "Sn": 1.65, "F": -0.85}, "mean_basin_volumes_Å3": {"Rb": 25.1, "Mn": 9.8, "Sn": 18.1, "F": 15.5}}, "ground_state": {"method": "r²SCAN+U", "program": "our DFT code", "energy_above_hull_meV_per_atom": 61, "magnetic_order": "antiferromagnetic"}, "notes_on_the_results": {"notes": ["The remaining notes are on the crystal's structure and ground state.", "In rougher runs, whose k-points may differ, another magnetic order lies only 0.8 meV per Mn above the one that is given, and has a gap in r²SCAN+U that is about 0.5 eV narrower."]}, "run_times": {"this_property": ["Our DFT code, r²SCAN+U single point with Bader charges (15 atoms, 144 k-points, spin-polarised): 34 s on 4 vCPUs (AMD EPYC)."]}}